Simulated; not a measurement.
{"formula": "ZnIn2S4", "space_group": "Fd-3m", "property": "point defect", "of": {"defect": "Ni on Zn's site"}, "method": {"name": "HSE06 supercell at one k-point, with the atoms held where r²SCAN left them after a search in PBEsol, and corrected for its size", "program": "VASP 6.6.1, with our DFT code for the band gap and the permittivities, and pydefect 0.10.1 for the correction", "known_error": "Twelve levels of V to Ni in five semiconductors, none an oxide or halide, lay 0.2 eV too near the valence band on average and up to 0.75."}, "notes": ["An electron that might trap itself beside it wasn't sought. Only the nearest neighbours are listed, so longer bonds may be left out.", "The remaining notes are on the crystal's structure and ground state.", "The gap in r²SCAN is typically 20 to 30% too narrow, by our tests."], "caution": "Some of these results are doubtful; see the notes after them.", "structure": {"origin_choice": 2, "cell": {"a": 10.641}, "sites": [["Zn", "8a", 0.125, 0.125, 0.125], ["In", "16d", 0.5, 0.5, 0.5], ["S", "32e", 0.254, 0.254, 0.254]], "relaxed_in": "r²SCAN", "starting_structure": "a calculated one from the Materials Project"}, "values": {"host_band_gap_eV": 2.36, "stable_charges": [3, 0, -1], "transition_levels": [{"charges": "+3/0", "above_valence_band_eV": 0.18, "below_conduction_band_eV": 2.18}, {"charges": "0/-1", "above_valence_band_eV": 1.92, "below_conduction_band_eV": 0.44}]}, "ground_state": {"method": "r²SCAN", "program": "our DFT code", "energy_above_hull_meV_per_atom": 0, "magnetic_order": "none"}, "notes_on_the_results": {"notes": ["Charges from +4 to −2 were calculated, in a supercell of 56 atoms whose images lie 10.6 Å apart. There, at one mean-value k-point, away from Γ, VASP relaxed 33 defect structures with PBEsol, and then, with r²SCAN, the best at each charge that the defect held. A relaxation stops, often at its first step in the second functional, once it is predicted to gain under 4 meV more in the first or 8 meV in the second, and that gain is counted. One that runs out of steps may have up to 50 meV left. The size correction (after Kumagai and Oba) uses a static permittivity of 13.0.", "VASP then ran HSE06 on seven of the defect's structures and on the perfect cell, with the atoms held. Those are the states that were stable in r²SCAN or might become so, with any other spin that lay lowest in PBEsol but that neither of the two could hold, and the hybrid hasn't tested any other charge. The valence-band top is the perfect cell's highest level, moved by r²SCAN's step from its k-point to the true top, and the gap of 2.4 eV is HSE06's by our DFT code.", "As the Fermi level rises through the gap, the defect's charge goes from +3 to 0, then −1. (+3/0) lies 0.18 eV above the valence-band top and 2.18 eV below the conduction-band bottom. It takes more than one electron at once (negative U), and there the charge +2 lies 0.53 eV higher and +1 lies 0.16 eV higher. (0/−1) lies 1.92 eV above the valence-band top and 0.44 eV below the conduction-band bottom.", "Counting from the valence-band top, the study from r²SCAN's energies, in the same gap, has (+3/+1) at 0.12 eV; (+1/0) at 0.55 eV; (0/−1) at 1.89 eV.", "At a charge of 0, with two unpaired electrons and 88% of the atoms' spin on one Ni, it has 4 S at 2.33 Å, where Zn had 4 S at 2.38 Å. At a charge of −1, with one unpaired electron and 96% of the atoms' spin on one Ni, it has 4 S at 2.30 to 2.34 Å, where Zn had 4 S at 2.38 Å. At a charge of +3, with one unpaired electron and 51% of the atoms' spin on one S, it has 3 S at 2.07 to 2.14 Å, where Zn had 4 S at 2.38 Å (of which 1 S is now 3.43 Å away), and lies 1.3 Å off the site, and one S atom has moved 2.0 Å towards the defect's site, and two S have formed a bond of 2.00 Å.", "At a charge of +4, HSE06 leaves a force of 1.0 eV/Å, net of any in the perfect cell, on an atom of a localised state that misses being stable by 0.32 eV, so that state might gain up to some tenths of an eV by relaxing.", "Where Ni has a partly filled d or f shell, its levels are less sure, since its structures and spins come from semilocal functionals, and a hybrid too can misplace such a shell. That near the valence-band top, and at so high a charge, (+3/0) may not lie in the gap at all, given the error of the correction for the cell's size."]}, "run_times": {"this_property": ["Our DFT code, r²SCAN single point (14 atoms, 3×3×3 k-mesh): 7 s on 4 vCPUs (Intel Xeon).", "Our DFT code, HSE06 single point with band energies (14 atoms, 3×3×3 k-mesh, bands at 1 k-point): 37 s on 16 vCPUs (Intel Xeon).", "Our DFT code, r²SCAN single point with band energies (14 atoms, 4×4×4 k-mesh, bands at 4 k-points): 8 s on 4 vCPUs (Intel Xeon).", "Our DFT code, r²SCAN DFPT Γ-point phonons, permittivity and Born charges with their ground state (14 atoms, 4×4×4 k-mesh, further k-points of its own for the field's response): 37 s on 16 vCPUs (AMD EPYC).", "pydefect, finite-size charge corrections, 40 runs: 2 to 3 s each on 4 vCPUs, summing to 1.7 min.", "Its runs, timed or not, include those on the perfect crystal, and the semilocal search for the defect's structures."]}}